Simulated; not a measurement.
{"material": "amorphous SiO₂/largely crystalline HfO₂ with an oxide layer of 75% Ba and 25% Eu", "family": "dipole layers between amorphous silica and largely crystalline hafnia", "design": {"dopant": "Eu", "codopant": "Ba", "share": 75}, "added_cations_1e14_per_cm2": {"Ba": 5.44, "Eu": 1.81}, "method": "Learned potentials made this structure. NEP89 quenched the two films, and PET-MAD relaxed them, and then, with every mass set to 25 u, melted the middle of the stack at 5000 K, held it at 3200 K for 4.5 ps, cooled it to 1400 K in 9 ps and then to 100 K, and relaxed it. r²SCAN in VASP at 420 eV (PAW, Γ point, dipole correction) then relaxed it for up to 12 steps, towards 0.12 eV/Å. Atoms tagged 0 stayed where the potentials put them, and those tagged 2 moved as one body. A threshold shift is the vacuum step of a blank, which is the same stack with a layer of HfO₂, less this stack's. The learned potential is poor for open 4f shells, so it melted Y in place of Eu, and only the DFT relaxation tells the two apart. There Eu is trivalent, with its 4f electrons held in the core, so their levels are left out of the gap. Our DFT code has no PAW file of Eu, Gd or Yb with 4f in the core, so VASP calculated these cells. The undoped ones are our DFT code's.", "check_against_measurements": "This method missed its check: for six elements, differences between mean shifts were 0.32 V off, where 0.25 was allowed and predicting no change gives 0.44. That supports a large change's direction, and not its size. The other quantities are unchecked. No measured shift was compared for Ba. No measured shift was compared for Eu.", "limits": "There is no silicon channel, gate metal or fixed charge, and the layer was put at the interface by hand. The potentials have no explicit long-range electrostatics. PET-MAD's energies favour large dipoles more than r²SCAN's do, so it probably exaggerates differences between layers. The slab's free faces can set its gap. The melt's height is fixed by an assumed volume for each oxide, which the added thickness mostly repeats.", "note": "This is one small glass. Its step scatters from glass to glass by 0.6 to 1.2 V, depending on the layer, so only the mean of many is a prediction. A state's shares are of its weight inside VASP's PAW spheres, and another division would give other shares.", "zero_of_the_shifts": "The blank only adds HfO₂ to HfO₂, which should shift nothing, yet its vacuum step lies 0.26 ± 0.05 V from that of the stack with no layer, for an unknown cause. So the zero of these shifts is unsure by about that much, and those from the blank were mostly more negative than the measured ones.", "threshold_shift_of_all_cells_V": {"mean": -1.198, "standard_error": 0.086, "cells": 127, "mean_from_the_stack_with_no_layer": -0.934}, "r2SCAN": {"vacuum_step_hafnia_less_silica_eV": -1.139, "slab_gap_eV": 4.099, "highest_filled_state_shares": {"O": 0.93, "Si": 0.0, "Hf": 0.05, "Eu": 0.01, "Ba": 0.01}, "lowest_empty_state_shares": {"O": 0.15, "Si": 0.0, "Hf": 0.85, "Eu": 0.0, "Ba": 0.01}, "threshold_shift_V": -0.484, "largest_force_left_eV_per_angstrom": 0.081, "dopants": {"Ba": {"effective_coordination_number": 5.35, "oxygen_bond_angstrom": 2.704, "share_of_its_oxygens_on_Si": 0.41, "share_of_its_oxygens_on_Hf": 0.66}, "Eu": {"effective_coordination_number": 5.07, "oxygen_bond_angstrom": 2.265, "share_of_its_oxygens_on_Si": 0.6, "share_of_its_oxygens_on_Hf": 0.4}}, "Si_O_Si_bridges": 43, "oxygens_on_one_Si": 10, "O_O_bonds": 0}, "structure_from_the_learned_potentials": {"cell_angstrom": [10.5, 10.5, 29.0], "elements": "O Si O Si O O O Si Si Si Si O O O O O O O Si O O O O O O O O Si Si O O O Si Si Si Si O O O O O Si O Si Si O O Si O O O Si Si Si O O Si O O O O O O O O O O Si Si O O Si O O O O Hf O Hf O Hf O O O O O O O Hf O O O O Hf O Hf Hf Hf Hf Hf O O O O O O O O Hf Hf O O O O O O O O Hf Hf O O Hf O Hf O O Hf O Hf O Hf O O Hf O Hf O Hf Hf O Hf O O Eu O O Ba Ba Ba O O O O Eu O O O Ba Ba Ba", "tags": "11100011011101111000110011011101001011001111000111100000000100000100000112211211111112122112122122112222121111211122211212222222211211212212112211111111111111111", "positions_angstrom": [[8.777, 4.949, 12.297], [9.651, 4.386, 16.826], [6.193, 2.352, 9.579], [8.991, 2.382, 6.178], [5.299, 9.043, 7.077], [9.316, 6.219, 5.092], [5.141, 1.838, 12.244], [8.928, 1.039, 11.491], [4.609, 7.704, 7.66], [2.212, 5.401, 11.173], [5.083, 2.4, 10.763], [2.075, 0.61, 13.234], [9.418, 9.768, 7.44], [0.622, 9.206, 12.136], [7.07, 5.322, 9.502], [2.874, 6.866, 10.925], [4.429, 5.255, 9.111], [3.86, 3.095, 7.966], [1.38, 1.75, 6.537], [6.755, 5.609, 5.085], [2.824, 4.678, 12.446], [4.58, 7.936, 9.253], [10.026, 8.776, 5.091], [5.055, 3.831, 5.826], [5.324, 4.011, 11.133], [8.546, 1.398, 9.939], [8.08, 2.36, 7.532], [4.299, 7.678, 10.844], [9.644, 5.808, 11.307], [9.212, 7.371, 11.682], [10.437, 7.407, 7.29], [8.654, 9.897, 11.559], [5.292, 5.45, 5.758], [2.692, 6.386, 6.109], [2.766, 1.026, 9.289], [8.342, 5.941, 8.718], [5.472, 6.513, 11.176], [9.576, 5.588, 9.696], [0.071, 2.704, 6.451], [8.96, 0.892, 5.474], [2.117, 4.519, 9.774], [1.305, 0.245, 11.912], [0.703, 5.746, 11.689], [9.816, 8.818, 11.252], [9.948, 10.167, 5.942], [8.339, 5.241, 7.277], [8.464, 3.611, 5.259], [7.417, 1.606, 8.82], [0.034, 1.239, 11.643], [2.022, 0.156, 10.43], [3.58, 2.131, 10.195], [4.161, 2.634, 6.444], [5.199, 0.071, 7.592], [8.218, 5.172, 5.658], [0.951, 0.298, 5.939], [2.693, 2.35, 5.772], [10.4, 7.28, 5.659], [2.547, 5.174, 7.202], [3.906, 0.121, 8.571], [10.279, 8.732, 9.698], [8.208, 7.57, 8.559], [5.4, 6.366, 7.125], [3.919, 6.022, 5.075], [6.625, 0.3, 8.3], [1.715, 1.569, 8.101], [4.557, 8.791, 11.905], [4.995, 1.237, 6.466], [9.597, 8.398, 8.29], [3.162, 4.442, 8.53], [3.12, 7.67, 7.003], [1.366, 6.71, 5.258], [5.627, 5.264, 10.164], [7.741, 8.033, 18.189], [1.834, 9.662, 23.921], [1.835, 6.165, 23.925], [6.539, 4.512, 13.939], [4.346, 4.279, 19.696], [1.833, 2.662, 23.921], [7.592, 8.497, 16.215], [0.387, 6.127, 20.247], [6.52, 0.813, 19.649], [4.476, 3.056, 15.34], [9.055, 8.013, 15.038], [3.151, 5.996, 19.63], [0.116, 2.743, 20.243], [4.24, 4.415, 21.912], [7.35, 2.93, 15.874], [9.489, 4.42, 21.91], [2.985, 7.913, 23.497], [5.282, 9.68, 20.195], [10.087, 0.66, 17.876], [9.493, 7.912, 21.912], [2.668, 8.507, 18.96], [2.982, 0.913, 23.494], [6.76, 0.915, 22.108], [4.334, 7.782, 19.74], [0.399, 9.663, 22.392], [5.65, 6.164, 22.396], [6.873, 6.158, 18.401], [9.193, 8.19, 19.694], [9.486, 0.919, 21.909], [1.514, 4.415, 22.107], [9.526, 9.667, 23.86], [9.524, 2.667, 23.861], [8.248, 10.401, 16.028], [9.527, 6.164, 23.867], [6.331, 0.83, 17.764], [9.719, 5.075, 15.377], [1.552, 6.822, 18.558], [8.186, 1.552, 17.098], [6.764, 4.416, 22.105], [5.513, 2.556, 20.276], [10.445, 7.962, 18.177], [3.051, 3.098, 18.907], [4.236, 0.914, 21.911], [7.086, 6.164, 23.924], [4.276, 9.665, 23.869], [8.156, 10.013, 19.911], [5.92, 4.367, 15.948], [8.231, 0.915, 23.493], [5.451, 4.587, 17.989], [4.276, 6.162, 23.865], [8.236, 7.914, 23.495], [1.519, 7.914, 22.105], [2.982, 4.412, 23.495], [7.083, 2.666, 23.922], [6.766, 7.913, 22.107], [5.646, 2.666, 22.395], [7.085, 9.663, 23.922], [9.734, 0.91, 19.772], [0.244, 9.688, 20.313], [5.647, 9.663, 22.396], [8.144, 2.061, 19.187], [4.442, 5.713, 15.05], [0.397, 2.665, 22.392], [8.358, 6.225, 19.882], [8.234, 4.415, 23.495], [1.511, 0.914, 22.105], [9.665, 4.622, 19.733], [0.399, 6.165, 22.395], [2.384, 6.371, 16.818], [4.146, 7.373, 16.066], [4.241, 7.92, 21.914], [4.273, 2.664, 23.864], [8.45, 3.526, 13.956], [8.419, 4.592, 17.938], [9.875, 2.809, 16.483], [0.868, 6.806, 14.297], [0.384, 9.947, 15.811], [2.849, 0.669, 19.695], [5.813, 8.492, 15.275], [5.647, 6.152, 20.212], [0.32, 4.873, 17.944], [8.226, 1.843, 12.655], [4.549, 3.789, 13.311], [5.114, 7.461, 17.933], [2.82, 8.552, 15.244], [6.925, 6.203, 16.349], [4.437, 10.391, 13.861], [2.362, 3.7, 16.606], [6.96, 7.012, 13.286]]}, "structure_after_r2SCAN": {"cell_angstrom": [10.5, 10.5, 29.0], "elements": "O Si O Si O O O Si Si Si Si O O O O O O O Si O O O O O O O O Si Si O O O Si Si Si Si O O O O O Si O Si Si O O Si O O O Si Si Si O O Si O O O O O O O O O O Si Si O O Si O O O O Hf O Hf O Hf O O O O O O O Hf O O O O Hf O Hf Hf Hf Hf Hf O O O O O O O O Hf Hf O O O O O O O O Hf Hf O O Hf O Hf O O Hf O Hf O Hf O O Hf O Hf O Hf Hf O Hf O O Eu O O Ba Ba Ba O O O O Eu O O O Ba Ba Ba", "tags": "11100011011101111000110011011101001011001111000111100000000100000100000112211211111112122112122122112222121111211122211212222222211211212212112211111111111111111", "positions_angstrom": [[8.79, 4.865, 12.246], [9.786, 4.295, 16.778], [6.237, 2.357, 9.575], [8.991, 2.382, 6.178], [5.299, 9.043, 7.077], [9.316, 6.219, 5.092], [5.184, 1.777, 12.202], [8.933, 0.954, 11.461], [4.609, 7.704, 7.66], [2.214, 5.375, 11.167], [5.112, 2.378, 10.734], [2.121, 0.572, 13.245], [9.418, 9.768, 7.44], [0.659, 9.154, 12.131], [7.062, 5.35, 9.512], [2.866, 6.837, 10.897], [4.427, 5.262, 9.102], [3.86, 3.095, 7.966], [1.38, 1.75, 6.537], [6.755, 5.609, 5.085], [2.795, 4.692, 12.485], [4.589, 7.922, 9.251], [10.026, 8.776, 5.091], [5.055, 3.831, 5.826], [5.321, 3.994, 11.107], [8.592, 1.327, 9.906], [8.08, 2.36, 7.532], [4.28, 7.663, 10.831], [9.655, 5.753, 11.276], [9.229, 7.311, 11.658], [10.437, 7.407, 7.29], [8.671, 9.819, 11.533], [5.292, 5.45, 5.758], [2.692, 6.386, 6.109], [2.766, 1.026, 9.291], [8.342, 5.941, 8.718], [5.444, 6.504, 11.192], [9.587, 5.551, 9.665], [0.071, 2.704, 6.451], [8.96, 0.892, 5.474], [2.128, 4.48, 9.782], [1.33, 0.202, 11.928], [0.706, 5.711, 11.662], [9.851, 8.756, 11.25], [9.948, 10.167, 5.942], [8.339, 5.241, 7.277], [8.464, 3.611, 5.259], [7.444, 1.587, 8.815], [0.031, 1.175, 11.69], [2.019, 0.164, 10.434], [3.6, 2.13, 10.18], [4.161, 2.634, 6.444], [5.199, 0.071, 7.592], [8.218, 5.172, 5.658], [0.951, 0.298, 5.939], [2.693, 2.35, 5.772], [10.4, 7.28, 5.659], [2.547, 5.174, 7.202], [3.906, 0.121, 8.571], [10.308, 8.692, 9.693], [8.208, 7.57, 8.559], [5.4, 6.366, 7.125], [3.919, 6.022, 5.075], [6.625, 0.3, 8.3], [1.715, 1.569, 8.101], [4.485, 8.811, 11.867], [4.995, 1.237, 6.466], [9.597, 8.398, 8.29], [3.162, 4.442, 8.53], [3.12, 7.67, 7.003], [1.366, 6.71, 5.258], [5.618, 5.267, 10.16], [7.931, 7.904, 18.12], [1.98, 9.559, 23.832], [1.981, 6.062, 23.836], [6.637, 4.37, 13.942], [4.503, 4.171, 19.635], [1.979, 2.559, 23.832], [7.693, 8.361, 16.161], [0.544, 6.025, 20.174], [6.674, 0.701, 19.604], [4.568, 2.96, 15.383], [9.127, 7.892, 14.968], [3.321, 5.894, 19.563], [0.254, 2.637, 20.169], [4.385, 4.312, 21.823], [7.427, 2.809, 15.884], [9.635, 4.317, 21.821], [3.131, 7.81, 23.408], [5.44, 9.563, 20.128], [10.23, 0.593, 17.804], [9.639, 7.809, 21.823], [2.841, 8.383, 18.875], [3.128, 0.81, 23.405], [6.906, 0.812, 22.019], [4.498, 7.674, 19.669], [0.545, 9.56, 22.303], [5.796, 6.061, 22.307], [7.036, 6.06, 18.358], [9.36, 8.082, 19.62], [9.632, 0.816, 21.82], [1.66, 4.312, 22.018], [9.672, 9.564, 23.771], [9.67, 2.564, 23.772], [8.363, 10.257, 16.03], [9.673, 6.061, 23.778], [6.46, 0.707, 17.73], [9.915, 5.012, 15.345], [1.728, 6.7, 18.511], [8.305, 1.43, 17.056], [6.91, 4.313, 22.017], [5.669, 2.459, 20.205], [10.63, 7.851, 18.117], [3.207, 2.996, 18.858], [4.382, 0.811, 21.822], [7.232, 6.061, 23.835], [4.422, 9.562, 23.78], [8.316, 9.893, 19.833], [6.033, 4.252, 15.936], [8.377, 0.812, 23.404], [5.614, 4.496, 17.961], [4.422, 6.059, 23.776], [8.382, 7.81, 23.406], [1.665, 7.811, 22.016], [3.128, 4.309, 23.406], [7.229, 2.563, 23.833], [6.912, 7.81, 22.018], [5.792, 2.562, 22.306], [7.231, 9.56, 23.833], [9.876, 0.809, 19.703], [0.396, 9.594, 20.23], [5.793, 9.56, 22.307], [8.28, 1.93, 19.127], [4.581, 5.635, 14.99], [0.542, 2.562, 22.303], [8.518, 6.122, 19.822], [8.38, 4.312, 23.406], [1.656, 0.811, 22.016], [9.814, 4.528, 19.674], [0.544, 6.062, 22.307], [2.542, 6.227, 16.774], [4.28, 7.27, 16.035], [4.387, 7.817, 21.825], [4.419, 2.561, 23.775], [8.592, 3.384, 13.938], [8.563, 4.487, 17.896], [9.949, 2.718, 16.376], [1.067, 6.683, 14.248], [0.47, 9.732, 15.832], [2.998, 0.547, 19.618], [5.918, 8.372, 15.218], [5.807, 6.06, 20.146], [0.465, 4.75, 17.899], [8.169, 1.738, 12.597], [4.567, 3.725, 13.322], [5.295, 7.372, 17.871], [2.964, 8.459, 15.234], [7.055, 6.088, 16.302], [4.521, 10.31, 13.84], [2.427, 3.536, 16.575], [7.036, 6.843, 13.295]]}, "run_times": ["melt and quench of 2 cells with the learned potential PET-MAD, 64 runs (161 atoms): 1,944 to 5,264 s each on 4 vCPUs (AMD EPYC, Intel Xeon).", "r²SCAN relaxation in VASP, 128 runs (161 atoms): 1,142 to 6,429 s each on 16 vCPUs (AMD EPYC, Intel Xeon).", "HSE06 single point in VASP, 4 runs (161 atoms): 1,401 to 2,580 s each on 16 vCPUs (AMD EPYC)."]}